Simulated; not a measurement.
{"formula": "Ba3Pd2Au2Ge4", "space_group": "Immm", "property": "plasma frequency and Fermi velocity", "method": {"name": "r²SCAN", "program": "The DFT code and BoltzTraP2 26.3.1", "known_error": "In our tests on 28 metals, its plasma frequencies missed the measured ones by 13% in the median and were mostly too high, most of all in the magnets Fe and FeSn, at 1.7 and 2.6 times the measured."}, "notes": ["BoltzTraP2 interpolated the bands from 2323 irreducible k-points. The sums over the Fermi surface are at 300 K, without spin–orbit coupling. The plasma frequency is Drude's, unscreened. All electrons are taken to have one mean free path λ, which isn't calculated. Correlations that make electrons heavier are left out."], "structure": {"cell": {"a": 4.579, "b": 4.699, "c": 25.398}, "sites": [["Ba", "2a", 0, 0, 0], ["Ba", "4j", 0.5, 0, 0.1492], ["Pd", "4i", 0, 0, 0.2482], ["Au", "4j", 0.5, 0, 0.3985], ["Ge", "4i", 0, 0, 0.4505], ["Ge", "4j", 0.5, 0, 0.2922]], "relaxed_in": "r²SCAN", "starting_structure": "a calculated one from the Open Quantum Materials Database"}, "values": {"plasma_frequency_eV": 2.89, "rms_fermi_velocity_1e5_m_per_s": 3.32, "resistivity_times_mean_free_path_1e-16_ohm_m2": 21.7, "lowest_plasma_frequency_eV": 2.14, "highest_plasma_frequency_eV": 3.29, "resistivity_times_mean_free_path_along_best_axis_1e-16_ohm_m2": 16.3, "resistivity_times_mean_free_path_along_worst_axis_1e-16_ohm_m2": 41.7}, "ground_state": {"method": "r²SCAN", "program": "dft", "energy_above_hull_meV_per_atom": 24, "magnetic_order": "none"}, "notes_on_the_results": {"notes": ["The plasma frequency is 3.29 eV along a, 3.10 along b and 2.14 along c, with a root mean square of 2.89. On their own k-mesh, these sums have 0.72 states per eV and atom at the Fermi level.", "The resistivity times λ is 16.3 × 10⁻¹⁶ Ω m² along a, 18.9 along b and 41.7 along c, with a harmonic mean of 21.7."]}, "run_times": {"this_property": ["r²SCAN single point with band energies, 10 runs (11 atoms, 200 k-points): from 13 s (bands at 66 k-points) to 55 s (bands at 963 k-points) on 16 vCPUs (AMD EPYC), summing to 5.2 min.", "BoltzTraP2, band interpolation and Boltzmann transport, 5 runs (11 atoms, 7 bands): from 3 s (147 irreducible k-points) to 25 s (2,323 irreducible k-points) on 4 vCPUs (AMD EPYC), summing to 47 s.", "Together these used 86 vCPU-minutes."]}}